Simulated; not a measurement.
{"formula": "Cd", "space_group": "P6_3/mmc", "property": "electric field gradients and quadrupole couplings", "method": {"name": "r²SCAN", "program": "dft", "known_error": "In our tests on 74 crystals, 83 quadrupole couplings of various elements lay typically 10% from the measured ones, and within 25% four times in five, though small ones can be far off."}, "notes": ["The gradients are for atoms at rest. Vzz is the tensor's principal value of largest size."], "values": {"sites": {"Cd": {"Vzz_1e21_V_per_m2": 11.5, "asymmetry": 0.0, "Vzz_axis": "along c"}}}, "structure": {"cell": {"a": 2.956, "c": 5.846}, "sites": [["Cd", "2c", "1/3", "2/3", 0.25]], "relaxed_in": "r²SCAN", "starting_structure": "a measured one from the Crystallography Open Database"}, "ground_state": {"method": "r²SCAN", "program": "dft", "energy_above_hull_meV_per_atom": 0, "magnetic_order": "none"}, "run_times": {"this_property": ["r²SCAN single point with electric field gradients, 2 runs (2 atoms): 8 s (10,976 k-points) and 16 s (27,436 k-points) on 4 vCPUs (AMD EPYC)."]}}